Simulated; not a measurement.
{"formula": "Ag2AuSiTe4", "space_group": "I-42m", "property": "Bader charges", "method": {"name": "r²SCAN+rVV10, with Bader's analysis of the density", "program": "our DFT code", "known_error": "In our tests on over 100 crystals, our DFT code's and VASP's mean charges of an element differed by 0.01 e in the median, and by about 0.3 e at most, in perchlorates, where our DFT code's match a calculation with all the electrons."}, "notes": ["A Bader charge is not an oxidation state: in a salt it's usually smaller, and in an alloy it also counts how the atoms share the space.", "Our own script averages the atoms' charges, and gives any maximum of the density on a bond between two like atoms of a non-metal or metalloid to those atoms.", "Electrons between the atoms, as in an electride, count as an atom's unless the density has a maximum there.", "The values leave out spin–orbit coupling."], "structure": {"cell": {"a": 6.145, "c": 12.541}, "sites": [["Ag", "4d", 0, 0.5, 0.25], ["Au", "2a", 0, 0, 0], ["Si", "2b", 0, 0, 0.5], ["Te", "8i", 0.2375, 0.2375, 0.3821]], "relaxed_in": "r²SCAN+rVV10", "starting_structure": "a calculated one from the Alexandria database"}, "values": {"mean_charges_e": {"Ag": 0.12, "Au": -0.22, "Si": 0.81, "Te": -0.21}, "mean_basin_volumes_Å3": {"Ag": 24.4, "Au": 28.8, "Si": 17.2, "Te": 35.5}}, "ground_state": {"method": "r²SCAN+rVV10", "program": "our DFT code", "energy_above_hull_meV_per_atom": 61, "magnetic_order": "none"}, "run_times": {"this_property": ["Our DFT code, r²SCAN+rVV10 single point with Bader charges (8 atoms, 392 k-points): 48 s on 4 vCPUs (AMD EPYC)."]}}